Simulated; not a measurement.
{"formula": "Nb14IrPd", "space_group": "Cmmm", "property": "Bader charges", "method": {"name": "r²SCAN, with Bader's analysis of the density", "program": "our DFT code", "known_error": "In our tests on over 100 crystals, our DFT code's and VASP's mean charges of an element differed by 0.01 e in the median, and by about 0.3 e at most, in perchlorates, where our DFT code's match a calculation with all the electrons."}, "notes": ["Sites are numbered by element in the order of the structure's list, and are given only where an element's atoms differ by 0.05 e or more.", "A Bader charge is not an oxidation state: in a salt it's usually smaller, and in an alloy it also counts how the atoms share the space.", "Our own script averages the atoms' charges, and gives any maximum of the density on a bond between two like atoms of a non-metal or metalloid to those atoms.", "Electrons between the atoms, as in an electride, count as an atom's unless the density has a maximum there.", "The values leave out spin–orbit coupling."], "structure": {"cell": {"a": 6.616, "b": 9.287, "c": 9.108}, "sites": [["Nb", "2a", 0, 0, 0], ["Nb", "2b", 0.5, 0, 0], ["Nb", "4e", 0.25, 0.25, 0], ["Nb", "4f", 0.25, 0.25, 0.5], ["Nb", "8n", 0, 0.249, 0.2554], ["Nb", "8o", 0.2543, 0, 0.2552], ["Ir", "2c", 0.5, 0, 0.5], ["Pd", "2d", 0, 0, 0.5]], "relaxed_in": "r²SCAN", "starting_structure": "a calculated one from the Alexandria database"}, "values": {"mean_charges_e": {"Nb": 0.22, "Ir": -1.83, "Pd": -1.23}, "charges_of_unlike_sites_e": {"Nb1": 0.02, "Nb2": -0.02, "Nb3": 0.08, "Nb4": 0.59, "Nb5": 0.1, "Nb6": 0.33}, "mean_basin_volumes_Å3": {"Nb": 17.0, "Ir": 22.7, "Pd": 19.5}}, "ground_state": {"method": "r²SCAN", "program": "our DFT code", "energy_above_hull_meV_per_atom": 36, "magnetic_order": "none"}, "run_times": {"this_property": ["Our DFT code, r²SCAN single point with Bader charges (16 atoms, 800 k-points): 26 s on 16 vCPUs (AMD EPYC)."]}}